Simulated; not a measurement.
{"formula": "CdSbP", "space_group": "C2", "property": "relaxed structure and formation energy", "method": {"name": "r²SCAN+rVV10", "program": "dft", "known_error": "On compounds with a large volume per atom in our tests, it missed measured formation enthalpies by 0.06 eV per atom and volumes by 1.7% on average. Its competing phases and elements may have used one too. Put on one zero, their energies agreed within 0.13 meV per atom in nine of ten, but about one magnetic run in fifty ended in another state."}, "notes": ["A learned potential took the relaxation's first steps, and DFT finished it. No distortion of lower symmetry was looked for, except any that an order of spins or orbitals brings, so the crystal may be unstable against one.", "The values with spin–orbit coupling rest on a further run, with no atom moved. All the others leave it out.", "The hull is built from a list of measured and predicted phases of these elements, in the same method. Most of those were relaxed by a learned potential and then loosely by DFT, which in a few left the potential's cell as it was.", "A label such as Cd1 counts that element's sites, in the structure's order.", "Our list of phases has no other structure of this formula, so none was compared."], "caution": "Some of these results are doubtful; see the notes after them.", "values": {"formation_energy_eV_per_atom": -0.052, "energy_above_hull_meV_per_atom": 64, "cohesive_energy_eV_per_atom": 2.61, "band_gap_eV": 0.46, "gap_is_direct": false, "least_direct_gap_eV": 1.08, "density_g_per_cm3": 5.59, "volume_Å3_per_atom": 26.26, "magnetic_order": "none", "formation_energy_with_spin_orbit_eV_per_atom": -0.05, "band_gap_with_spin_orbit_eV": 0.46, "least_direct_gap_with_spin_orbit_eV": 1.01, "dimensions_of_bonding": 3, "is_polar": true, "nearest_neighbours_Å": {"P–P": 2.21, "Sb–P": 2.54, "Cd–P": 2.62}, "neighbours": {"Cd1": "2 P at 2.65 Å and 2 Sb at 2.87 Å [2 more P at 3.47 Å]", "Cd2": "2 P at 2.62 Å (153° apart) and 2 Sb at 2.95 Å [2 more P at 3.67 Å]", "Sb": "1 P at 2.54 Å, 1 Sb at 2.82 Å and 2 Cd at 2.87 and 2.95 Å [1 more P at 3.73 Å]", "P": "1 P at 2.21 Å, 1 Sb at 2.54 Å and 2 Cd at 2.62 and 2.65 Å"}, "shortest_distances_of_other_pairs_Å": {"Cd–Cd": 3.85}, "lowest_mixture_of_other_formulas": [{"formula": "CdP2", "space_group": "P4_12_12", "share_of_atoms": 0.5, "formation_energy_eV_per_atom": -0.177, "structure_is_from": "the Materials Project"}, {"formula": "CdSb", "space_group": "Pbca", "share_of_atoms": 0.333, "formation_energy_eV_per_atom": -0.082, "structure_is_from": "the Materials Project"}, {"formula": "Sb", "share_of_atoms": 0.167}], "energy_above_that_mixture_meV_per_atom": 64}, "structure": {"cell": {"a": 4.75, "b": 11.494, "c": 6.212, "beta": 111.72}, "sites": [["Cd", "2a", 0, 0, 0], ["Cd", "2b", 0, 0.3053, 0.5], ["Sb", "4c", 0.0273, 0.6653, 0.7815], ["P", "4c", 0.1934, 0.358, 0.1681]], "relaxed_in": "r²SCAN+rVV10", "before_relaxation": {"source": "a calculated one from the Alexandria database", "space_group": "C2", "cell": {"a": 4.827, "b": 11.651, "c": 6.278, "beta": 111.11}, "sites": [["Cd", "2a", 0, 0, 0], ["Cd", "2b", 0, 0.3011, 0.5], ["Sb", "4c", 0.0324, 0.6667, 0.7822], ["P", "4c", 0.189, 0.3585, 0.1658]]}}, "notes_on_the_results": {"notes": ["With a gap as narrow as this crystal's, r²SCAN+rVV10 can put the wrong valley lowest, as it does in Ge.", "The formation energy is relative to hcp Cd, rhombohedral Sb and black P (measured enthalpies start from red P or else from white P, which lies higher).", "No moments survive from a start with parallel spins.", "The band gap is indirect, from the zone-boundary point k = (0, 0, 0.5) to Γ. The least direct gap lies at a point near k = (0.64, 0, −0.37). Here k is in the reciprocal axes of the conventional cell.", "In r²SCAN+rVV10, a gap as narrow as this crystal's is often half the real one, or less."]}, "run_times": {"relaxation_and_ground_state": ["The learned potential PET-MAD, first guess at the structure, which DFT may not use (6 atoms): 12 s on 4 vCPUs (Intel Xeon).", "r²SCAN+rVV10 single point, 4 runs (6 atoms): from 15 s (60 k-points, spin-polarised) to 25 s (288 k-points) on 4 vCPUs (Intel Xeon), summing to 79 s.", "r²SCAN+rVV10 relaxation (6 atoms, 144 k-points, 8 steps): 67 s on 4 vCPUs (AMD EPYC 7R13).", "r²SCAN+rVV10 single point with band energies, 4 runs (6 atoms, 160 k-points): from 9 s (bands at 15 k-points) to 33 s (bands at 244 k-points) on 4 vCPUs, summing to 87 s.", "r²SCAN+rVV10+SOC single point with band energies (6 atoms, 80 k-points, bands at 13 k-points): 38 s on 4 vCPUs (Intel Xeon Platinum 8488C).", "Together these used 19 vCPU-minutes."]}}